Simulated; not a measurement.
{"formula": "Ag2AuSn4", "space_group": "C2/m", "property": "Mössbauer parameters", "of": {"nucleus": "197Au"}, "method": {"name": "r²SCAN", "program": "dft", "known_error": "Those of linear gold(I) were 11 to 38% too small, and those of square-planar gold(III) up to 1.9 mm/s off, most of all where the measured one is near zero."}, "notes": ["Spin–orbit coupling is left out, which can move the gradients at and beside Au and Sn. In our tests it moved some heavy elements' by next to nothing, and Bi's in Bi₂Se₃ by over half.", "Where the asymmetry is near 1, the signs and Vzz's axis say little.", "The line was fitted to shifts from −1.47 to +2.45 mm/s, so one outside that range may be further off.", "The remaining notes are on the crystal's structure and ground state.", "r²SCAN puts grey tin, the reference for Sn, about 0.1 eV per atom too far below white tin, the metal (against the real difference in Mehl et al., arXiv:2010.07168). So a metal's formation energy can be about 0.1 eV too high for each Sn atom, as our fit to measured intermetallics also finds, with a wide scatter. That changes its energy above the hull only where elemental Sn is a competing phase."], "values": {"sites": {"Au": {"isomer_shift_mm_per_s": null, "quadrupole_splitting_mm_per_s": -0.23, "Vzz_1e21_V_per_m2": -1.95, "asymmetry": 0.91, "Vzz_axis": "along b"}}}, "structure": {"cell": {"a": 13.224, "b": 4.442, "c": 5.832, "beta": 106.69}, "sites": [["Ag", "4i", 0.2178, 0, 0.343], ["Au", "2a", 0, 0, 0], ["Sn", "4i", 0.1769, 0, 0.8273], ["Sn", "4i", 0.4422, 0, 0.6854]], "relaxed_in": "r²SCAN", "starting_structure": "a calculated one from the Alexandria database"}, "ground_state": {"method": "r²SCAN", "program": "dft", "energy_above_hull_meV_per_atom": 71, "magnetic_order": "none"}, "notes_on_the_results": {"notes": ["The parameters are for atoms at rest. Velocities are for the γ ray of 77.3 keV. The splitting has the sign of eQVzz, for the ground level's tabulated quadrupole moment Q of +547 mb (Stone, IAEA, INDC(NDS)-0833, 2021).", "At Au the isomer shift comes out as +2.86 mm/s.", "At Au, a coarser mesh of k-points changes the quadrupole splitting by 0.02 mm/s.", "By Löwdin's projections in the DFT code, Au's d orbitals hold 9.60 electrons, and dxy + dx²−y² − (dxz + dyz)/2 − dz² is +0.02, with z along the axis of Vzz. These counts move charge from anions to cations, so they compare only between sites with like neighbours, and to about 0.03 electron. A positive imbalance makes Vzz more positive, but uneven p orbitals, which aren't counted, often outweigh it.", "The isomer shift is against a source in Pt, from the density at the nucleus by a straight line that is fitted to the measured shifts of 12 sites. It misses those by nearly a fifth of their range, so the shift isn't given as a value."]}, "run_times": {"this_property": ["r²SCAN single point with electric field gradients (7 atoms, 2,520 k-points): 60 s on 16 vCPUs (Intel Xeon).", "r²SCAN single point with electric field gradients on a coarser k-mesh as a check (7 atoms, 1,296 k-points): 64 s on 4 vCPUs (Intel Xeon).", "r²SCAN single point (7 atoms, 576 k-points): 13 s on 16 vCPUs (AMD EPYC).", "Together these used 24 vCPU-minutes."]}}